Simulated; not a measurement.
{"molecule": "Fe(cod)", "what": "The cross section and rate for the ionisation of (1,5-cyclooctadiene)iron by electrons, with its polarisability, in the gas", "formula": "C8H12Fe", "ligands": {"cod": "1,5-cyclooctadiene"}, "about": "Each species is calculated as one molecule in vacuum, in its lowest form found. Molecules are chosen to fill series, and some have never been made.", "series": ["The ions of M(cod), in the gas", "The ions of FeL (L neutral), in the gas"], "method": {"structure": "The lowest form found of the neutral, a triplet, from starts that the learned potential OrbMol-v2 proposed. It was relaxed in ωB97X-D3(BJ), in PySCF.", "cross_section": "The binary-encounter-Bethe (BEB) model of Kim and Rudd (Phys. Rev. A 50, 3954), a formula with no fitted constant, on the binding and kinetic energies of Hartree–Fock orbitals from PySCF 2.15.1. Those are in def2-TZVP. The level with the largest share (72%) of the orbital that ωB97X-D3(BJ)'s ion lacks is moved to ωB97M-V's vertical ionisation energy, as is any that lies above that, and the others keep Hartree–Fock's energies, which are often too deep. The rates depend strongly on those levels, so they're rougher than the peak. It's the total over all the ions that a collision gives, but leaves out excitation followed by autoionisation. Orbitals of like energies are listed together. Atoms beyond Ne have that basis uncontracted, and SBKJC core potentials, after Huo and Kim (Chem. Phys. Lett. 319, 576). Ionisation from those cores is left out.", "on_G₀W₀'s_levels": "The same sum, on ωB97X-D3(BJ)'s orbitals in that basis, with their binding energies from PySCF's G₀W₀ (density-fitted, by analytic continuation), and with no level moved. Each estimates a band of the photoelectron spectrum, without spin–orbit coupling, though beyond about 20 eV a real band often breaks up into satellites. Levels that DFT puts deeper than 40 eV only keep DFT's energies, and are marked so. A level's make-up is Löwdin's, in the free atoms' orbitals. Each spin has levels of its own, which only roughly stand for the ion's multiplets.", "dipole_and_polarisability": "ωB97M-V without its VV10 term, in PySCF, with all electrons in x2c-TZVPPall and diffuse functions. The polarisability is the electronic part alone, from the dipole in small static fields."}, "checks_against_measurements": ["On 1 measured peak cross section of a transition metal's compound, BEB on Hartree–Fock's levels is off by 0.30 Å² (2.0%), but that is too few to judge. BEB on G₀W₀'s levels is off by 9.7%.", "The rates, and the cross sections away from the peak, aren't checked.", "On 23 measured first photoelectron bands of transition metals' compounds (mostly closed shells), G₀W₀ is off by a mean of 0.25 eV (2.6%) and at most 0.7 eV, which passes the limit of 5% that was set beforehand. Their deeper levels aren't checked.", "On 16 measured polarisabilities (of hydrides, halides, three metallocenes and OsO4), ωB97M-V is off by a mean of 0.31 Å³ (3.6%), which passes the limit of 6% that was set beforehand, as do its trends. It had no case like this one, so this counts as unchecked."], "doubts": ["Some of these results are doubtful; see the notes after them."], "vertical_ionisation_energy_eV": {"ωB97M-V": 5.47, "PBE0-D3(BJ)": 5.45, "r²SCAN-D4": 5.64, "B2GP-PLYP-D3(BJ)": 5.01}, "Hartree–Fock_orbitals_[binding_eV,kinetic_eV,electrons]": [[7.0, 38.2, 1], [7.0, 52.3, 1], [7.6, 35.7, 1], [9.4, 28.8, 1], [10.5, 35.1, 1], [10.8, 139.3, 1, "moved to the ionisation energy"], [11.5, 55.6, 1], [11.7, 39.2, 1], [11.8, 34.9, 1], [12.0, 40.8, 1], [12.1, 35.5, 2], [12.9, 31.1, 2], [12.9, 35.2, 1], [13.1, 44.2, 1], [13.3, 34.3, 1], [13.6, 38.4, 1], [13.7, 31.8, 1], [14.1, 53.2, 1], [14.7, 53.2, 1], [15.0, 34.5, 1], [15.0, 156.9, 1], [15.2, 55.5, 1], [15.4, 27.2, 2], [15.5, 48.6, 1], [15.8, 103.1, 1], [16.3, 27.6, 1], [16.5, 95.7, 1], [16.5, 156.6, 1], [16.7, 25.4, 1], [17.4, 124.6, 1], [17.5, 147.2, 1], [17.8, 27.8, 1], [17.8, 72.9, 1], [18.5, 51.2, 1], [18.7, 31.0, 1], [19.5, 41.2, 1], [20.3, 35.2, 1], [21.5, 37.9, 2], [24.0, 37.4, 2], [24.9, 38.1, 2], [27.7, 37.6, 3], [28.1, 39.4, 1], [29.8, 34.8, 2], [67.3, 102.4, 2], [68.7, 102.0, 1], [79.0, 104.8, 2], [80.2, 105.6, 1], [109.1, 55.7, 1], [118.9, 56.7, 1], [304.8, 435.9, 16]], "BEB_cross_section_Å²": {"8 eV": 0.484, "10 eV": 1.4, "12 eV": 2.45, "15 eV": 4.85, "20 eV": 9.53, "30 eV": 16.4, "50 eV": 22.3, "70 eV": 23.6, "100 eV": 23.1, "200 eV": 18.7, "500 eV": 11.2, "1000 eV": 6.86}, "its_peak": {"eV": 76, "Å²": 23.6}, "BEB_rate_coefficient_for_Maxwellian_electrons_m³_per_s": {"kT = 2 eV": {"value": 1.7e-15, "with_the_methods'_highest_and_lowest_ionisation_energies": [1.7e-15, 1.9e-15]}, "kT = 3 eV": {"value": 8.5e-15, "with_the_methods'_highest_and_lowest_ionisation_energies": [8.4e-15, 9e-15]}, "kT = 5 eV": {"value": 4e-14, "with_the_methods'_highest_and_lowest_ionisation_energies": [4e-14, 4.1e-14]}, "kT = 10 eV": {"value": 1.8e-13, "with_the_methods'_highest_and_lowest_ionisation_energies": [1.8e-13, 1.8e-13]}}, "on_G₀W₀'s_levels": {"G₀W₀_levels_[binding_eV,kinetic_eV,electrons,make-up]": [[5.8, 161.9, 1, "91% Fe 3d"], [6.1, 69.6, 1, "57% C 2p, 29% Fe 3d"], [6.8, 110.1, 1, "63% Fe 3d, 32% C 2p"], [6.9, 92.2, 1, "58% C 2p, 34% Fe 3d"], [7.8, 158.4, 1, "81% Fe 3d"], [8.7, 148.5, 2, "76% Fe 3d"], [8.9, 100.6, 1, "45% Fe 3d, 42% C 2p"], [9.1, 149.3, 1, "71% Fe 3d, 26% C 2p"], [9.2, 37.9, 1, "79% C 2p"], [9.3, 98.7, 1, "41% C 2p, 40% Fe 3d"], [9.9, 33.9, 1, "79% C 2p"], [11.2, 36.3, 4, "70% C 2p, 27% H 1s"], [11.8, 36.8, 1, "74% C 2p, 21% H 1s"], [11.8, 56.0, 1, "63% C 2p"], [12.1, 31.8, 2, "57% C 2p, 39% H 1s"], [12.5, 32.8, 1, "69% C 2p, 28% H 1s"], [12.5, 36.2, 3, "71% C 2p, 22% H 1s"], [13.4, 41.8, 1, "86% C 2p"], [13.5, 35.3, 1, "92% C 2p"], [14.0, 29.7, 2, "70% C 2p, 25% H 1s"], [14.4, 28.2, 2, "68% C 2p, 28% H 1s"], [14.9, 32.1, 1, "69% C 2p, 24% H 1s"], [15.0, 28.5, 2, "68% C 2p, 24% H 1s"], [15.2, 27.3, 1, "65% C 2p, 25% H 1s"], [16.0, 30.4, 2, "54% C 2p, 30% H 1s"], [16.8, 28.3, 2, "55% C 2p, 29% H 1s"], [17.7, 36.1, 2, "46% C 2p, 29% C 2s"], [19.1, 37.5, 2, "40% C 2p, 32% C 2s"], [21.0, 38.1, 2, "46% C 2s, 31% C 2p"], [21.6, 38.6, 2, "46% C 2s, 34% C 2p"], [23.8, 38.7, 4, "64% C 2s"], [25.4, 35.4, 2, "68% C 2s"], [59.6, 102.2, 3, "99% Fe 3p", "DFT's"], [63.5, 103.7, 3, "99% Fe 3p", "DFT's"], [95.0, 55.5, 1, "98% Fe 3s", "DFT's"], [98.7, 56.1, 1, "98% Fe 3s", "DFT's"], [279.2, 435.5, 16, "99% C 1s", "DFT's"]], "BEB_cross_section_Å²": {"8 eV": 0.522, "10 eV": 1.42, "12 eV": 2.77, "15 eV": 5.89, "20 eV": 11.6, "30 eV": 19.7, "50 eV": 26.2, "70 eV": 27.6, "100 eV": 27.0, "200 eV": 21.8, "500 eV": 13.1, "1000 eV": 8.06}, "its_peak": {"eV": 74, "Å²": 27.6}, "BEB_rate_coefficient_for_Maxwellian_electrons_m³_per_s": {"kT = 2 eV": 1.9e-15, "kT = 3 eV": 9.8e-15, "kT = 5 eV": 4.8e-14, "kT = 10 eV": 2.1e-13}, "agreement": "Its first level, at 5.84 eV, is 7% above ωB97M-V's vertical ionisation energy. Its peak is 17% above that on Hartree–Fock's levels, and its rate at kT = 3 eV is 15% above theirs."}, "in_ωB97M-V": {"dipole_moment_D": 1.39, "mean_polarisability_Å³": 18.5}, "atoms_in_ωB97X-D3(BJ)_Å": "Fe 0.000 0.000 0.000; C 1.737 -1.821 1.334; C 1.467 -0.706 2.379; C 0.352 0.257 1.975; C 0.597 1.463 1.255; C 1.972 1.905 0.771; C 2.769 0.801 0.026; C 1.884 -0.206 -0.706; C 1.433 -1.417 -0.103; H 1.102 -2.691 1.572; H 2.781 -2.177 1.435; H 1.219 -1.176 3.344; H 2.389 -0.131 2.562; H -0.560 0.230 2.589; H -0.133 2.275 1.391; H 1.821 2.756 0.086; H 2.581 2.299 1.607; H 3.454 1.281 -0.691; H 3.417 0.261 0.734; H 1.943 -0.199 -1.805; H 1.203 -2.250 -0.784", "notes_on_the_results": {"doubts": ["In ωB97M-V, Fe(cod) is a mixture of spins (⟨S²⟩ is 2.52, against 2.00 for a pure triplet), and no energy is corrected for that."]}, "run_times": ["ωB97X-D3(BJ) relaxations of a neutral species, with its vibrations, and its single points in four functionals and with spin–orbit coupling, and its ions at that structure, its Hartree–Fock orbitals and its dipole in small fields, in PySCF (21 atoms): 3,675 s on 8 vCPUs (Intel Xeon).", "ωB97X-D3(BJ) single points of a neutral and its cation, with the neutral's Hartree–Fock orbitals and G0W0 levels, in PySCF (21 atoms): 430 s on 8 vCPUs (Intel Xeon)."]}